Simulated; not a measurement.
{"formula": "Sc4Co2Pd", "space_group": "R-3m", "property": "magnetocrystalline anisotropy and orbital moments", "method": {"name": "r²SCAN with spin–orbit coupling, in the projected form, by second variation, summed by tetrahedra", "program": "dft", "known_error": "On 20 ferromagnetic metals in our tests, given their measured structures and orders, it had the measured easy direction for 16 and the anisotropy constant within a factor of two for 10, but another order can reverse its sign. r²SCAN has no unique form for spins that can tilt. On 60 random magnets with small cells, in the DFT code but with smearing, older PAW data and coarser k-meshes, the spin–orbit part in its multicollinear form, which we trust less, differed from the projected form's by a median of 21%, and had the other sign for 6. In the projected form, second variation came within 10% of self-consistent runs for 56 of the 58 of those that had both."}, "notes": ["The anisotropy is for 0 K, and includes the dipolar energy. We haven't tested the orbital moments against measurements.", "An element's sites are numbered as they come in the structure.", "The remaining notes are on the crystal's structure and ground state.", "r²SCAN puts the magnetic metals Cr, Fe and Co too low in energy beside many of their compounds, so one that has been made can seem unstable, most of all where that element is among its competing phases."], "caution": "The crystal's structure or ground state is in some doubt; see the notes after the results.", "values": {"anisotropy_constant_MJ_per_m3": 0.016, "anisotropy_energy_meV_per_magnetic_atom": 0.006, "easy_axis": "a", "hard_axis": "[0.50 1 −0.16]", "direction_is_clear_of_the_k_point_error": false, "orbital_moments_μB": {"spins along a": {"Sc1": -0.001, "Sc2": 0.002, "Co": 0.038}, "spins along [0.50 1 0.20]": {"Sc1": -0.006, "Sc2": -0.002, "Co": 0.038}}}, "structure": {"cell": {"a": 4.47, "c": 21.605}, "sites": [["Sc", "6c", 0, 0, 0.1297], ["Sc", "6c", 0, 0, 0.3813], ["Co", "6c", 0, 0, 0.2534], ["Pd", "3a", 0, 0, 0]], "relaxed_in": "r²SCAN", "starting_structure": "a calculated one from the Alexandria database"}, "ground_state": {"method": "r²SCAN", "program": "dft", "energy_above_hull_meV_per_atom": 115, "magnetic_order": "antiferromagnetic"}, "notes_on_the_results": {"notes": ["In the calculated order, spins are opposed in 2/3 of the Co–Co pairs at 4.31 Å and in 2/3 at 4.47 Å. The real crystal's pattern can be another.", "Spin–orbit coupling is added to the collinear state by second variation. In r²SCAN the spin moments within atomic spheres are Sc1 ±0.17, Co ±0.95 μB.", "The easiest direction comes out as a. Spins along [0.50 1 0.20] cost 0.0060 meV per magnetic atom more, and along [0.50 1 −0.16], the hardest, 0.1482. The barrier between the first two is K = 0.0156 MJ/m³, to within about 0.0131 from the k-points and how they are summed. K is too near its error, so which direction is easier isn't settled. The order has less symmetry than the crystal, and this is for the domain whose spins are reversed by the shortest step along [110] and kept by that along a.", "In meV per magnetic atom, the energy along [0.50 1 0.20] less that along a is made of +0.0060 from spin–orbit coupling in second variation with smearing, +0.0017 from removing the smearing and −0.0017 from the dipolar fields between the atoms (without a sample's shape). Half the change in each element's spin–orbit energy is Sc −0.0008, Co −0.0099, Pd +0.0167. That splits what two elements cause together equally between them, and would add up to the first part if second order were exact.", "Orbital moments are means over a site's atoms, projected on orthogonalised (Löwdin) atomic orbitals, in second variation, and positive where parallel to the atom's spin.", "The dipolar part is summed over the spin density of the run without spin–orbit coupling. It leaves out each atom's field on itself, taking an atom to be all the points that lie nearest to it. With touching spheres as the atoms, it would be −0.0015 meV per magnetic atom, in place of −0.0017.", "In its projected form, r²SCAN sees the spin density only along the direction that is being tested, so a tilt of the spins away from that direction has no exchange field.", "The finest k-mesh has 1,800 points. The directions' energies are summed on it by tetrahedra, which have no smearing but converge more slowly with the k-mesh. The density, the spin and orbital moments and the elements' shares have a Gaussian smearing of 0.1 eV. The PAW data and the cutoff, of 561 eV, are the defaults of the DFT code.", "The remaining notes are on the crystal's structure and ground state.", "Only some starts reach its moments, and DFT often gives such a metal moments that the real one lacks, so this one's may not be real.", "In its magnetic order, a distortion strains the crystal by up to 0.6% and shifts atoms by up to 0.01 Å, which is averaged out in the structure that is given."]}, "run_times": {"this_property": ["r²SCAN single point (14 atoms, 225 k-points, spin-polarised): 51 s on 8 vCPUs (Intel Xeon).", "NumPy and SciPy, dipolar sum over the spin density: 6 s on 8 vCPUs (Intel Xeon).", "r²SCAN single point with force-theorem magnetic anisotropy, continued from the converged state (14 atoms, 225 k-points, 1,800-point k-mesh for the non-self-consistent bands, spin-polarised): 10 min on 8 vCPUs (Intel Xeon).", "Together these used 89 vCPU-minutes."]}}